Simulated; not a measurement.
{"formula": "LiMnTeO6", "space_group": "P312", "property": "orbital make-up of the electronic states", "method": {"name": "r²SCAN, with Löwdin's projections of the states", "program": "our DFT code", "known_error": "In our tests on 61 crystals, our DFT code and VASP agreed within 0.05 eV on a centre and 1 point on a share nine times in ten, but another choice of orbitals often changes a share by 10 to 60% of itself, and typically moves a centre by 0.1 eV, or by 0.3 for an early metal's d and 0.7 for a metal's p."}, "notes": ["Our DFT code projects the states on free atoms' orbitals, made orthogonal by Löwdin's method, and our own script averages over energy, so counts and shares are approximate.", "A shell's centre is the mean energy of the middle 80% of its filled states, over all its element's atoms, and its marks are the means around their 10% and 90% points. Its count includes its share of the bonds, so a formally empty shell has one too.", "What a shell has below the lowest energy that is counted, as in the 2s bands of N, O and F, is left out, so its count can be short.", "Energies are from the Fermi level, and states are counted down to −12 eV, or −17 for Te 5s. A shell may have gaps between its marks, so its centre is a mean and needn't be a level. Weight in a distant band can pull a mark far out, and the centre too.", "Densities of states are of both spins, and are converged to about 5%, except beside narrow peaks and in dips. Those at the Fermi level are averaged over about 0.1 eV, so beside a steep edge they take in its tail.", "The rest of the states lies in shells that aren't named, such as most elements' outer s, or in no orbital, as between the atoms. Most metals' empty p shells aren't projected on, so their neighbours' counts and shares take in part of that weight.", "These states are calculated without spin–orbit coupling, which would split Te 5p.", "The remaining notes are on the crystal's structure and ground state.", "Without a U, r²SCAN can turn an insulating oxide or halide with moments into a metal.", "r²SCAN can give a metal moments that are too large, or that the real one lacks, and can choose the wrong order."], "structure": {"cell": {"a": 4.994, "c": 4.518}, "sites": [["Li", "1a", 0, 0, 0], ["Mn", "1d", "1/3", "2/3", 0.5], ["Te", "1f", "2/3", "1/3", 0.5], ["O", "6l", 0.0079, 0.3667, 0.7292]], "relaxed_in": "r²SCAN", "starting_structure": "a calculated one from the Open Quantum Materials Database"}, "values": {"filled_shells": {"Mn 3d": {"electrons_per_atom": 4.8, "centre_eV": -3.36, "lower_mark_eV": -5.7, "upper_mark_eV": -0.8}, "Te 5s": {"electrons_per_atom": 0.7, "centre_eV": -9.3, "lower_mark_eV": -9.6, "upper_mark_eV": -7.4}, "Te 5p": {"electrons_per_atom": 1.2, "centre_eV": -5.42, "lower_mark_eV": -6.0, "upper_mark_eV": -2.8}, "O 2p": {"electrons_per_atom": 4.9, "centre_eV": -2.66, "lower_mark_eV": -5.6, "upper_mark_eV": -0.7}}, "states_at_the_fermi_level_per_eV_per_atom": 0.43, "mean_states_per_eV_per_atom_in_ranges_from_the_fermi_level": {"−1.5 to 0 eV": 0.78, "−0.3 to 0 eV": 0.39, "0 to 0.3 eV": 0.36, "0 to 1.5 eV": 0.074}, "shares_at_the_fermi_level_percent": {"O 2p": 80, "Mn 3d": 18, "the rest": 2}, "states_at_the_fermi_level_per_eV_per_atom_of_its_element": {"Mn 3d": 0.68, "Te 5s": 0.003, "Te 5p": 0.015, "O 2p": 0.51}}, "ground_state": {"method": "r²SCAN", "program": "our DFT code", "energy_above_hull_meV_per_atom": 135, "magnetic_order": "ferromagnetic"}, "notes_on_the_results": {"notes": ["Within 1.5 eV of the Fermi level the density of states, per eV and atom and averaged over about 0.1 eV, is highest (1.28) at −1.25 eV. It stays above half of that from −1.98 to −0.58 eV, which reaches beyond those 1.5 eV. Within 1.5 eV of the Fermi level it is lowest (0.000) at +1.15 eV.", "The remaining notes are on the crystal's structure and ground state.", "The crystal's relaxation began in space group C2 with 9 atoms in the primitive cell, and ended within 0.03 Å of the higher symmetry of space group P312."]}, "run_times": {"this_property": ["Our DFT code, r²SCAN single point with density of states (9 atoms, 8×8×8 k-mesh, 15×15×15 k-mesh for the density of states, spin-polarised): 91 s on 16 vCPUs (Intel Xeon)."]}}